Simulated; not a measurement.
{"formula": "MgIrAsO6", "space_group": "P-31c", "property": "surface energy and work function", "of": {"face": "(1 0 -1 2)", "termination": "2 O, with O at 0.26 Å beneath it as cut"}, "method": {"name": "r²SCAN on a slab", "program": "dft", "known_error": "In our r²SCAN tests on four faces of Fe and Ni, work functions were 0.25 to 1.0 eV too low, and Fe's mean surface energy matched measurement; other magnets' are untested."}, "notes": ["The slab was started in the crystal's magnetic order, and no other was tried at the face.", "The surface stress is rough: in our test on one face of a metal, it went from 0.8 to 1.9 N/m with the mesh and the thickness.", "The moments are sizes, for each element's outermost atoms, however deep those lie. Each is within a sphere whose radius is about 0.4 of its atom's shortest bond, so a change in that bond at the face changes the value by that alone.", "The cut breaks 6.5 Mg–O (2.13 Å), 3.3 As–O (1.84 Å) and 3.3 Ir–O (1.96 Å) bonds per nm², for the two new faces together.", "The slab is bare and stoichiometric. A learned potential (PET-OMat) chose its cut and starting positions, from which r²SCAN relaxed it. A reconstruction may have been missed, and no other thickness was tried.", "The values leave out spin–orbit coupling.", "The remaining notes are on the crystal's structure and ground state.", "Without a U, r²SCAN can turn an insulating oxide or halide with moments into a metal.", "The magnetic orders were compared without spin–orbit coupling, which is strong on Ir, and can change which is lowest.", "r²SCAN can give a metal moments that are too large, or that the real one lacks, and can choose the wrong order."], "caution": "Some of these results are doubtful; see the notes after them.", "values": {"surface_energy_J_per_m2": 0.92, "work_function_eV": null, "tensile_surface_stress_averaged_over_directions_N_per_m": 0.7, "outer_atoms_move_out_from_slab_middle_A": {"O": -0.03}, "moment_within_spheres_of_topmost_atoms_μB": {"Ir": 0.65}, "their_moment_within_spheres_in_the_crystal_μB": {"Ir": 0.75}}, "structure": {"cell": {"a": 4.971, "c": 8.856}, "sites": [["Mg", "2b", 0, 0, 0], ["Ir", "2c", "1/3", "2/3", 0.25], ["As", "2d", "2/3", "1/3", 0.25], ["O", "12i", 0.0172, 0.3614, 0.6364]], "relaxed_in": "r²SCAN", "starting_structure": "a calculated one from the Alexandria database", "slab": {"atoms": 72, "thickness_A": 12.3, "surface_cell": {"a": 4.97, "b": 12.35, "gamma": 90.0}}}, "ground_state": {"method": "r²SCAN", "program": "dft", "energy_above_hull_meV_per_atom": 69, "magnetic_order": "antiferromagnetic"}, "notes_on_the_results": {"notes": ["The crystal has next to no gap, but the slab has one of 0.28 eV, and its Fermi level is taken at the middle of that. So its levels are unreliable, and aren't given as values.", "The remaining notes are on the crystal's structure and ground state.", "Spin–orbit coupling takes the ground state's density of states at the Fermi level from 0.12 to 0.07 per eV per atom.", "By the formula's charges, its Ir has four 5d electrons, and in an octahedron spin–orbit coupling usually leaves such an ion with no moment (J = 0). So the real crystal may well have no moments on Ir, and no order of them. In our tests K₂OsBr₆ and Ba₂YIrO₆ kept their moments even with the coupling, though both are really non-magnetic (Warzanowski et al., doi:10.1103/PhysRevB.108.125120, 2023; and Hammerath et al., arXiv:1707.06027, 2017)."]}, "run_times": {"this_property": ["The learned potential PET-OMat, first guess at the structure, which DFT may not use (18 atoms): 16 s on 4 vCPUs (AMD EPYC).", "The learned potential PET-OMat, screening and relaxations of candidate slabs, 4 runs: from 89 s (at most 96 atoms, 1 face) to 6.8 min (at most 96 atoms, 11 faces) on 16 vCPUs, summing to 14 min.", "r²SCAN relaxation in a fixed cell, 3 runs (spin-polarised, cell with vacuum): from 3.7 min (72 atoms, 40 k-points, 7 steps) to 12 min (54 atoms, 40 k-points, 12 steps) on 16 vCPUs, summing to 26 min.", "r²SCAN single point, 6 runs (spin-polarised): from 4.3 min (72 atoms, 77 k-points, cell with vacuum) to 8.1 min (18 atoms, 1,232 k-points) on 16 vCPUs, summing to 37 min.", "r²SCAN single point with band energies (72 atoms, 55 k-points, bands at 22 k-points, spin-polarised, cell with vacuum): 4.0 min on 16 vCPUs (AMD EPYC).", "Together these used 22 vCPU-hours.", "These runs were for 3 cuts of its faces together."]}}